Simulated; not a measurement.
{"material": "amorphous Al₃₇Si₃₄B₂₉ oxynitride with 24% N", "nominal_atomic_percent": {"Al": 14.85, "B": 11.64, "N": 14.37, "O": 45.49, "Si": 13.65}, "how_its_cells_were_made": "The learned potential PET-MAD-S 1.6 cooled 6 melts of about 100 atoms (starting temperature 3900 to 4300 K) at 110 to 120 K/ps, with its pressure corrected to DFT's, to 45% of their starting temperature, and then to 300 K in a few ps. VASP, in r²SCAN+rVV10 without spin, then relaxed each glass's atoms and volume at 0 K. Springs kept the hot anions from pairing. So fast a quench leaves more disorder than a real glass has, and the composition may really crystallise or unmix.", "cell": "Number 6 of 6. One cell's values scatter about the glass's.", "atoms_in_the_cell": {"Al": 15, "B": 11, "N": 14, "O": 44, "Si": 13}, "structure": {"method": "A learned potential's quench, last relaxed in r²SCAN+rVV10 by our DFT code.", "cubic_cell_side_angstrom": 10.363, "positions_angstrom": {"Al": [[4.15, 5.28, 8.99], [5.54, 2.01, 5.02], [1.12, 2.75, 8.67], [9.45, 9.76, 6.62], [4.11, 8.08, 4.18], [7.56, 5.82, 9.4], [8.56, 4.61, 1.38], [5.33, 7.43, 10.15], [2.91, 6.34, 1.54], [8.52, 0.35, 0.55], [3.3, 3.66, 6.79], [0.52, 5.96, 8.48], [8.25, 5.76, 4.36], [8.15, 1.11, 5.19], [9.67, 2.98, 3.7]], "B": [[4.52, 2.4, 9.31], [5.63, 5.95, 3.04], [10.18, 7.04, 6.17], [3.51, 10.17, 2.01], [6.49, 8.68, 8.13], [7.53, 3.75, 6.3], [1.05, 4.59, 0.34], [8.7, 7.35, 7.97], [6.11, 9.49, 5.73], [4.89, 3.61, 2.87], [5.93, 9.75, 1.36]], "N": [[2.63, 7.35, 5.1], [8.91, 9.84, 4.89], [9.92, 7.05, 4.68], [4.55, 10.0, 0.98], [3.4, 5.47, 7.36], [5.46, 8.88, 9.05], [7.8, 1.47, 9.58], [0.77, 6.14, 6.7], [9.43, 7.98, 7.0], [0.85, 8.88, 3.54], [2.22, 0.52, 1.94], [3.58, 9.59, 3.34], [6.96, 0.29, 1.71], [5.5, 2.35, 3.21]], "O": [[0.59, 0.24, 6.9], [0.7, 9.75, 10.34], [9.87, 2.58, 8.23], [3.84, 3.45, 8.73], [0.94, 3.39, 3.31], [4.44, 2.69, 6.05], [1.12, 4.47, 9.24], [4.45, 6.71, 2.91], [2.23, 4.81, 0.94], [5.85, 5.92, 9.18], [8.36, 0.83, 7.01], [9.06, 6.1, 8.52], [6.32, 0.4, 5.16], [2.19, 7.9, 1.26], [1.03, 7.28, 9.41], [8.63, 8.11, 2.7], [10.2, 4.57, 0.88], [3.94, 6.41, 0.07], [5.44, 8.48, 5.19], [7.93, 4.98, 5.89], [6.73, 6.37, 3.7], [6.31, 8.29, 1.21], [1.79, 0.95, 4.69], [4.3, 1.11, 8.97], [2.91, 9.18, 9.34], [7.79, 4.23, 10.05], [8.59, 8.99, 0.2], [7.47, 7.7, 8.52], [8.8, 4.52, 3.2], [1.75, 5.96, 3.09], [9.94, 2.22, 5.32], [6.71, 9.29, 6.96], [3.56, 3.85, 3.07], [7.51, 3.34, 7.62], [9.91, 1.16, 1.31], [1.62, 1.88, 10.04], [5.65, 4.7, 2.42], [2.42, 4.59, 5.22], [1.81, 2.57, 6.98], [7.98, 6.38, 0.8], [7.17, 2.75, 5.42], [8.31, 1.78, 3.49], [5.46, 2.81, 10.24], [7.52, 2.92, 1.5]], "Si": [[4.28, 9.97, 9.62], [2.39, 6.06, 6.18], [1.69, 8.48, 10.2], [0.94, 1.49, 5.98], [9.54, 8.69, 3.94], [8.42, 2.02, 8.12], [7.07, 2.79, 10.28], [2.14, 4.36, 3.61], [1.99, 10.2, 3.51], [6.94, 1.76, 2.55], [1.04, 0.8, 0.74], [1.29, 7.3, 4.04], [7.99, 7.98, 1.25]]}}, "density": {"method": "The volume that VASP's r²SCAN+rVV10 gave after the learned potential's quench.", "known_error": "It was 4% from the measured density (root mean square) in 45 oxide glasses and dense films.", "g_per_cm3": 2.67}, "thermal_conductivity": {"method": "Calculated by the harmonic theory of Allen and Feldman, in r²SCAN+rVV10 without spin, by our plane-wave PAW DFT code. That relaxed the cell's atoms again at its volume, to 0.003 eV/Å, and found its force constants by perturbation theory, at 500 eV and Γ. They were interpolated to 4×4×4 wavevectors, with the long-ranged forces of the Born charges. A mode's diffusivity sums its couplings to the others by the heat flux, and we gave that sum's delta function a Gaussian's standard deviation of 1.8 meV, which is four spacings of the lower half of the modes. The modes have Bose–Einstein statistics, and the structure is frozen at every temperature. Anharmonicity, the long free paths of sound waves, any electrons' heat and a film's interfaces are left out.", "known_error": "It usually reads low, and it failed its check on films. For about 55 bulk oxide glasses at room temperature, it gave a median 0.8 of the measured value, and 0.65 to 1.1 for eight in ten. About a quarter of those were measured as diffusivities, which we multiplied by our own heat capacities. For 19 oxide and nitride films the median was 0.8 too, but that range was 0.5 to 1.6, and it predicted the changes between one laboratory's films no better than assuming none. In–Zn and In–Ga–Zn oxides read 0.45 to 0.75, and no oxide of Hf or Zr could be checked. Other temperatures are nearly unchecked, and the cold values can be much lower still, as Si₃N₄'s was at 100 K.", "at_300_k_w_per_m_k": 1.1, "along_x_y_and_z_at_300_k_w_per_m_k": [1.12, 1.09, 1.09], "by_temperature_w_per_m_k": {"100 K": 0.469, "150 K": 0.704, "200 K": 0.878, "250 K": 1.01, "300 K": 1.1, "400 K": 1.23, "500 K": 1.31, "600 K": 1.36}}, "dielectric_response": {"method": "Perturbation theory in r²SCAN+rVV10 by our DFT code, on a shifted 2×2×2 mesh, with the ions' part from the harmonic modes at Γ. One soft mode can dominate that part in a cell.", "known_error": "These weren't themselves checked against measurements. In 356 oxide cells both constants were a median 2% above those of a method in VASP, whose static constant erred by about 25% against measured oxides. That one was 1.6 to 1.8 times too high for five of nine films with much La or Zr, and only 0.4 to 0.6 of the four highest measured constants, those of Nb₂O₅, SrTa₂O₆, LaLuO₃ and a bismuth borate.", "electronic_dielectric_constant": 2.82, "static_dielectric_constant": 6.3, "mean_born_charges_e": {"Al": 2.83, "B": 2.23, "N": -2.08, "O": -1.8, "Si": 3.18}}, "run_times": ["r²SCAN+rVV10 relaxation, perturbation theory with a field and Allen–Feldman sums in our DFT code (97 atoms): 335 s on 16 vCPUs (AMD EPYC)."]}